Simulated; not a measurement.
{"formula": "LiFeGeO4", "space_group": "Imma", "property": "band gap and magnetic moments under pressure", "method": {"name": "r²SCAN+U (U = 2.5 eV on Fe), from cells of slightly less and more volume with the shape and atoms relaxed, at 0 K", "program": "dft", "known_error": "In our tests of r²SCAN on nine mostly stiff crystals without moments, the gap's dE/d ln V was on average 1.0 eV from the measured one and its dE/dP 7 meV per GPa, though a soft crystal's error per GPa can be many times that, and those tests say nothing of a magnet's slopes."}, "notes": ["The remaining notes are on the crystal's structure and ground state.", "In our tests on oxides, the gap in r²SCAN with a U missed measured ones by 0.5 eV on average, and was about as often too wide as too narrow.", "r²SCAN+U can choose the wrong magnetic order, or give one to a crystal that really has none."], "values": {"gap_slope_with_pressure_meV_per_GPa": -7.2, "gap_slope_with_log_volume_eV": 1.01, "least_direct_gap_slope_with_log_volume_eV": 1.01, "log_moment_slope_with_log_volume": 0.01, "hydrostatic_bulk_modulus_GPa": 141}, "structure": {"cell": {"a": 5.763, "b": 5.929, "c": 8.34}, "sites": [["Li", "4e", 0, 0.25, 0.6163], ["Fe", "4a", 0, 0, 0], ["Ge", "4c", 0.25, 0.25, 0.25], ["O", "8h", 0, 0.0328, 0.2452], ["O", "8i", 0.2348, 0.25, 0.0243]], "relaxed_in": "r²SCAN+U (U = 2.5 eV on Fe)", "starting_structure": "a calculated one, made by putting other elements into a structure from the Materials Project or the Crystallography Open Database and relaxing it with the learned potential PET-OMat"}, "ground_state": {"method": "r²SCAN+U", "program": "dft", "energy_above_hull_meV_per_atom": 20, "band_gap_eV": 1.94, "magnetic_order": "antiferromagnetic"}, "notes_on_the_results": {"notes": ["With 2% less and more volume (steps of 0.02 in ln V), and the shape and atoms relaxed, in the same magnetic order, the pressure changes by +2.93 and −2.69 GPa, which is a bulk modulus of 141 GPa. Each 1% of volume changes a by 0.29%, b by 0.41% and c by 0.31%.", "The r²SCAN+U gap changes by −22 meV when squeezed and by +18 meV when stretched, so dE/d ln V is 1.01 eV and dE/dP is −7.2 meV per GPa.", "The least direct gap changes by −22 meV when squeezed and by +18 meV when stretched, so its dE/d ln V is 1.01 eV and its dE/dP is −7.2 meV per GPa.", "The integral of the spin density's size, which is 0.71 μB per atom, changes by −0.03% when squeezed and by +0.03% when stretched, so d ln m/d ln V is 0.01."]}, "run_times": {"this_property": ["r²SCAN+U relaxation in a fixed cell, 6 runs (28 atoms, 150 k-points, spin-polarised): from 31 s to 73 s (both of those: 4 steps) on 16 vCPUs (Intel Xeon), summing to 4.3 min.", "r²SCAN+U single point with band energies, 3 runs (28 atoms, 150 k-points, bands at 48 k-points, spin-polarised): 26 to 55 s each on 16 vCPUs (Intel Xeon), summing to 1.9 min.", "Together these used 1.7 vCPU-hours."]}}